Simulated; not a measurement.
{"formula": "Ba2HgS5", "space_group": "Pnma", "property": "spin–orbit splittings at the band edges", "method": {"name": "r²SCAN with spin–orbit coupling", "program": "dft", "known_error": "In our tests on 11 semiconductors with no atom heavier than tellurium, r²SCAN's split-off energies were typically 5% under the measured ones (in Carrier and Wei, arXiv:cond-mat/0403409), while its gaps are usually too narrow, and its spin splittings have had only one test against measurement (Sakano et al., arXiv:1205.3005)."}, "notes": ["The bands, and so the gap, were made self-consistent with spin–orbit coupling, with no atom moved.", "The crystal has an inversion, which with time reversal keeps every level twofold, so no band's spins are split.", "Coordinates of k are in the reciprocal axes of the conventional cell.", "The remaining notes are on the crystal's structure and ground state.", "The gap in r²SCAN+rVV10 is typically 20 to 30% too narrow, by our tests."], "structure": {"cell": {"a": 12.203, "b": 8.611, "c": 8.334}, "sites": [["Ba", "8d", 0.1878, 0.0067, 0.1431], ["Hg", "4c", 0.4915, 0.25, 0.9845], ["S", "4c", 0.1771, 0.25, 0.4448], ["S", "4c", 0.3056, 0.25, 0.9097], ["S", "4c", 0.4725, 0.25, 0.4296], ["S", "8d", 0.068, 0.5499, 0.8024]], "relaxed_in": "r²SCAN+rVV10", "starting_structure": "a measured one from the Crystallography Open Database"}, "values": {"r²SCAN_gap_without_the_coupling_eV": 1.93, "r²SCAN_gap_with_the_coupling_eV": 1.93, "valence_top_at": "near k = (0, 0, 0.42)", "conduction_bottom_at": "near k = (0, 0, 0.42)", "valence_spin_splitting_meV": 0, "valence_spin_splitting_coefficient_α_eV_Å": 0, "conduction_spin_splitting_meV": 0, "conduction_spin_splitting_coefficient_α_eV_Å": 0}, "ground_state": {"method": "r²SCAN+rVV10", "program": "dft", "energy_above_hull_meV_per_atom": 0, "magnetic_order": "none"}, "notes_on_the_results": {"notes": ["Without the coupling, neither edge is a threefold level that lies clear of the other bands, so no split-off energy is given."]}, "run_times": {"this_property": ["r²SCAN single point (32 atoms, 18 k-points): 36 s on 4 vCPUs (Intel Xeon).", "r²SCAN single point (32 atoms, 75 k-points): 15 s on 16 vCPUs (AMD EPYC).", "r²SCAN single point with band energies, 3 runs (32 atoms, 18 k-points): from 10 s (bands at 10 k-points) to 35 s (bands at 48 k-points) on 16 vCPUs, summing to 55 s.", "r²SCAN+SOC single point with band energies (32 atoms, 18 k-points, with a search for the band edges over many further k-points): 46 s on 16 vCPUs (AMD EPYC).", "Together these used 33 vCPU-minutes."]}}